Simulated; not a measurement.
{"material": "amorphous BDyO₃ on GaN", "family": "amorphous insulators on GaN and silicon carbide", "design": {"channel": "GaN", "host": "Dy", "guest": "B", "share": 0.5, "nitrogen": 0}, "what": "one cell of amorphous BDyO₃", "formula": "Dy22B22O66", "method": "Quenched from the melt with the learned potential PET-MAD, which also gave the vibrations, and relaxed with its cell in r²SCAN (our DFT code). The gap with vibrations is from one snapshot, so its difference from the gap at rest is noisy. A gap is at Γ. It passes over one filled level for every 20 anions, and up to as many empty ones that are spread over fewer than ten atoms. The optical permittivity is from r²SCAN in VASP.", "check_against_measurements": {"summary": "Barriers for holes were compared with 18 photoemission values from three groups, mostly of simple oxides on GaN. A change of insulator within one group's values was 0.63 eV off, against 1.03 eV for predicting no change, but among the metal oxides alone it was hardly better than predicting no change. Barriers for electrons failed the same check (1.6 eV off, no better than no change), and oxynitrides, the interface's own dipole and the other properties are unchecked.", "properties": {"barrier for holes": {"bar": "missed, with an error in a change of 0.63 eV, where 0.5 was allowed and predicting no change gives 1.03", "least_change_taken_as_resolved": "0.65 eV"}}, "failed": {"barrier for electrons": "an error in a change of 1.63 eV, against a bar of 0.50 and 1.60 for predicting no change"}}, "known_limit": "Against 12 measured cases on GaN and SiC, ten of this method's conduction edges were within about 0.8 eV, as often high as low. MgO's was about 3 eV too low, and that of an oxide of Al and Ti 1.5 eV too high. So a change in the barrier for electrons between insulators was no better than predicting none. Where our DFT code holds a lanthanide's 4f shell in the core, it uses pslibrary's PAW files with an added f projector. That projector was set by agreement with VASP, so a repeat in VASP isn't wholly independent.", "caveats": ["The learned potential treated Dy as Y. DFT has Dy with its 4f shell in the core, so the edges leave out any 4f levels.", "By our own rule, a cell is partly crystallised if its cations' strongest Bragg peak is over half a perfect crystal's. Glassy ones have 0.15 to 0.4 of it, and some lie between.", "The hybrid's gaps of these glasses can miss those of real films by about 2 eV either way. Silica's is 9.9 eV against a measured 8.9 (Afanas'ev and Stesmans, 2000), and MgO's barriers on GaN are 2.3 eV for holes and 0.1 for electrons, against a measured 1.2 and 2.8 (Supardan and colleagues, 2019)."], "quench_ps": 14.4, "partly_crystallised": false, "density_g_cm3": 5.818, "optical_permittivity_zz": 3.121, "gap_ev": {"r2scan": 4.792, "hse06": 5.91, "dielectric_dependent_pbe0": 7.381, "dielectric_dependent_pbe0_with_vibrations": 7.14}, "cations": {"B": {"anions_around": 2.955, "median_bond_angstrom": 1.37}, "Dy": {"anions_around": 7.182, "median_bond_angstrom": 2.325}}, "largest_force_left_ev_angstrom": 0.047, "structure_from_learned_potential": {"lattice_angstrom": [[11.26, 0.0, 0.0], [0.0, 11.26, 0.0], [0.0, 0.0, 11.26]], "sites_fractional": [["B", 0.3259, 0.1591, 0.9662], ["O", 0.7516, 0.3483, 0.5858], ["O", 0.5739, 0.1812, 0.7643], ["Dy", 0.2269, 0.8623, 0.2947], ["O", 0.4753, 0.9255, 0.9346], ["Dy", 0.7497, 0.7003, 0.0399], ["O", 0.2488, 0.238, 0.3353], ["O", 0.7899, 0.1163, 0.5104], ["Dy", 0.6652, 0.3422, 0.0654], ["O", 0.8729, 0.7436, 0.4235], ["O", 0.3992, 0.9472, 0.2713], ["O", 0.6382, 0.1316, 0.1072], ["O", 0.0848, 0.6911, 0.8665], ["Dy", 0.0229, 0.5892, 0.4194], ["O", 0.8669, 0.5059, 0.5064], ["B", 0.2, 0.7055, 0.8167], ["Dy", 0.0582, 0.3062, 0.3137], ["Dy", 0.0784, 0.0414, 0.8712], ["Dy", 0.0978, 0.2367, 0.6409], ["O", 0.9875, 0.1965, 0.803], ["Dy", 0.3483, 0.3166, 0.1826], ["O", 0.6998, 0.9302, 0.5391], ["O", 0.4678, 0.4168, 0.6498], ["Dy", 0.0773, 0.5056, 0.7606], ["O", 0.5213, 0.1134, 0.5167], ["B", 0.1714, 0.4013, 0.0293], ["O", 0.6445, 0.486, 0.7519], ["B", 0.9929, 0.6882, 0.1644], ["O", 0.2138, 0.3813, 0.7072], ["Dy", 0.5128, 0.9783, 0.1153], ["O", 0.3997, 0.8981, 0.5771], ["O", 0.5228, 0.3263, 0.9184], ["Dy", 0.4276, 0.7309, 0.6859], ["B", 0.9074, 0.4867, 0.1729], ["Dy", 0.6395, 0.2543, 0.4549], ["O", 0.7677, 0.0414, 0.7078], ["B", 0.7466, 0.0329, 0.5885], ["B", 0.0018, 0.8971, 0.1509], ["O", 0.5207, 0.418, 0.1858], ["O", 0.4584, 0.3346, 0.3675], ["O", 0.9183, 0.9781, 0.1996], ["O", 0.1363, 0.3471, 0.1338], ["B", 0.2636, 0.1679, 0.4319], ["O", 0.4934, 0.5966, 0.8393], ["O", 0.6127, 0.8085, 0.1523], ["Dy", 0.3171, 0.4134, 0.5046], ["B", 0.6043, 0.544, 0.854], ["O", 0.6664, 0.0301, 0.2931], ["O", 0.2927, 0.2092, 0.5417], ["O", 0.6657, 0.5441, 0.9581], ["B", 0.5674, 0.877, 0.8763], ["B", 0.9395, 0.0856, 0.1381], ["O", 0.6987, 0.2419, 0.2708], ["B", 0.8622, 0.7686, 0.5435], ["O", 0.9488, 0.1887, 0.1955], ["O", 0.1015, 0.6433, 0.6115], ["B", 0.8529, 0.4162, 0.5846], ["O", 0.7844, 0.2786, 0.9284], ["O", 0.8473, 0.4063, 0.1101], ["O", 0.2907, 0.4185, 0.015], ["O", 0.2086, 0.1454, 0.9578], ["Dy", 0.9582, 0.2789, 0.9997], ["B", 0.2066, 0.6663, 0.5481], ["O", 0.2585, 0.6013, 0.8118], ["O", 0.7872, 0.7057, 0.6126], ["O", 0.6023, 0.7678, 0.3646], ["Dy", 0.7014, 0.6126, 0.4469], ["O", 0.1166, 0.9192, 0.145], ["Dy", 0.5205, 0.9394, 0.4258], ["B", 0.9833, 0.7628, 0.8527], ["O", 0.559, 0.5996, 0.5913], ["O", 0.952, 0.0773, 0.019], ["O", 0.6281, 0.4503, 0.3733], ["O", 0.9296, 0.5948, 0.1155], ["O", 0.0882, 0.4231, 0.9425], ["B", 0.0975, 0.0553, 0.4272], ["O", 0.677, 0.8478, 0.9256], ["B", 0.6398, 0.7429, 0.2503], ["B", 0.5378, 0.4083, 0.3064], ["O", 0.719, 0.6511, 0.236], ["B", 0.3127, 0.6011, 0.2593], ["O", 0.3881, 0.1575, 0.0699], ["B", 0.5578, 0.4994, 0.6603], ["O", 0.33, 0.7049, 0.2245], ["O", 0.0455, 0.9501, 0.4095], ["O", 0.1205, 0.4187, 0.4648], ["O", 0.3098, 0.6085, 0.5618], ["Dy", 0.113, 0.8788, 0.6178], ["O", 0.9192, 0.8674, 0.5871], ["O", 0.5633, 0.8561, 0.7544], ["Dy", 0.7694, 0.8472, 0.7473], ["O", 0.1589, 0.0516, 0.6871], ["O", 0.94, 0.3857, 0.6682], ["O", 0.9519, 0.4678, 0.2825], ["O", 0.9977, 0.8736, 0.8053], ["Dy", 0.4148, 0.0735, 0.665], ["O", 0.9475, 0.7927, 0.1143], ["O", 0.1885, 0.7545, 0.4651], ["B", 0.5062, 0.2287, 0.8498], ["O", 0.2227, 0.0487, 0.4214], ["O", 0.2399, 0.8036, 0.7605], ["B", 0.6717, 0.134, 0.2241], ["O", 0.0741, 0.6869, 0.2497], ["O", 0.2957, 0.4974, 0.2991], ["O", 0.3869, 0.1804, 0.8548], ["Dy", 0.7832, 0.2345, 0.7508], ["O", 0.0442, 0.1598, 0.4556], ["Dy", 0.8406, 0.9586, 0.3914], ["Dy", 0.3679, 0.4382, 0.8323], ["O", 0.8755, 0.7172, 0.8736]]}, "structure_after_r2scan": {"lattice_angstrom": [[10.781, 0.027, 0.014], [0.027, 11.492, 0.232], [0.014, 0.232, 11.221]], "sites_fractional": [["B", 0.31, 0.171, 0.9737], ["O", 0.7516, 0.3358, 0.5899], ["O", 0.5739, 0.175, 0.7824], ["Dy", 0.2117, 0.8563, 0.2713], ["O", 0.4702, 0.9556, 0.9331], ["Dy", 0.7326, 0.6974, 0.0401], ["O", 0.2439, 0.227, 0.3283], ["O", 0.7861, 0.1028, 0.504], ["Dy", 0.6767, 0.3454, 0.0593], ["O", 0.8904, 0.7447, 0.4248], ["O", 0.388, 0.9459, 0.2701], ["O", 0.6374, 0.1499, 0.1157], ["O", 0.0743, 0.6838, 0.8637], ["Dy", 0.0271, 0.5818, 0.4118], ["O", 0.8666, 0.5022, 0.5141], ["B", 0.191, 0.7066, 0.8141], ["Dy", 0.0453, 0.3004, 0.3098], ["Dy", 0.0831, 0.0228, 0.8756], ["Dy", 0.1084, 0.2369, 0.6423], ["O", 0.9935, 0.175, 0.7952], ["Dy", 0.3539, 0.3224, 0.1887], ["O", 0.6987, 0.9204, 0.5501], ["O", 0.4741, 0.4274, 0.6543], ["Dy", 0.0652, 0.5095, 0.7513], ["O", 0.5166, 0.0997, 0.5376], ["B", 0.1797, 0.4128, 0.0304], ["O", 0.6584, 0.4875, 0.7574], ["B", 0.9822, 0.6814, 0.1543], ["O", 0.2141, 0.3914, 0.6989], ["Dy", 0.5117, 0.9948, 0.1214], ["O", 0.373, 0.8866, 0.5777], ["O", 0.5228, 0.3289, 0.9191], ["Dy", 0.4218, 0.7198, 0.6916], ["B", 0.9113, 0.4788, 0.1688], ["Dy", 0.6348, 0.2446, 0.4667], ["O", 0.7664, 0.0342, 0.709], ["B", 0.7448, 0.0247, 0.5898], ["B", 0.9791, 0.8877, 0.1297], ["O", 0.5358, 0.419, 0.1918], ["O", 0.4619, 0.3313, 0.3707], ["O", 0.8972, 0.9652, 0.1839], ["O", 0.1369, 0.3571, 0.1339], ["B", 0.2628, 0.1721, 0.4367], ["O", 0.4975, 0.593, 0.841], ["O", 0.6154, 0.8257, 0.1531], ["Dy", 0.3216, 0.4201, 0.5062], ["B", 0.6118, 0.5383, 0.8584], ["O", 0.6488, 0.039, 0.2977], ["O", 0.2935, 0.2235, 0.5379], ["O", 0.668, 0.5332, 0.9668], ["B", 0.5528, 0.8892, 0.8753], ["B", 0.9331, 0.0742, 0.1285], ["O", 0.7092, 0.2421, 0.286], ["B", 0.8922, 0.769, 0.5466], ["O", 0.9626, 0.1677, 0.1892], ["O", 0.1054, 0.6329, 0.5964], ["B", 0.8528, 0.4075, 0.5884], ["O", 0.8003, 0.2817, 0.9249], ["O", 0.8703, 0.3893, 0.1086], ["O", 0.3031, 0.4379, 0.0259], ["O", 0.1862, 0.1587, 0.9683], ["Dy", 0.9846, 0.2652, 0.9952], ["B", 0.2099, 0.6687, 0.5328], ["O", 0.2597, 0.609, 0.7993], ["O", 0.8149, 0.7052, 0.6184], ["O", 0.6323, 0.7996, 0.369], ["Dy", 0.7091, 0.6209, 0.4509], ["O", 0.0992, 0.9091, 0.1109], ["Dy", 0.5057, 0.9431, 0.4336], ["B", 0.9659, 0.7534, 0.8623], ["O", 0.5709, 0.6101, 0.6007], ["O", 0.939, 0.0734, 0.0085], ["O", 0.6264, 0.4589, 0.3885], ["O", 0.9223, 0.5872, 0.1087], ["O", 0.1058, 0.4225, 0.9305], ["B", 0.0926, 0.0621, 0.4192], ["O", 0.6602, 0.8391, 0.9183], ["B", 0.6475, 0.7626, 0.2537], ["B", 0.5466, 0.4109, 0.3133], ["O", 0.71, 0.6594, 0.2418], ["B", 0.3194, 0.6057, 0.2511], ["O", 0.3776, 0.1652, 0.0762], ["B", 0.5681, 0.5059, 0.6663], ["O", 0.3332, 0.7076, 0.2102], ["O", 0.044, 0.9661, 0.3755], ["O", 0.1212, 0.411, 0.4563], ["O", 0.3215, 0.6177, 0.5487], ["Dy", 0.1636, 0.9016, 0.5955], ["O", 0.9504, 0.8672, 0.5829], ["O", 0.5357, 0.8743, 0.7532], ["Dy", 0.7695, 0.8422, 0.744], ["O", 0.1964, 0.0524, 0.7041], ["O", 0.9443, 0.3748, 0.6719], ["O", 0.9431, 0.4678, 0.2847], ["O", 0.9689, 0.8691, 0.8347], ["Dy", 0.4221, 0.049, 0.7017], ["O", 0.9252, 0.7822, 0.1048], ["O", 0.1873, 0.7552, 0.4467], ["B", 0.5017, 0.2319, 0.8579], ["O", 0.2227, 0.0521, 0.4431], ["O", 0.2296, 0.81, 0.7671], ["B", 0.6698, 0.1451, 0.234], ["O", 0.0706, 0.6843, 0.2359], ["O", 0.3035, 0.5052, 0.2994], ["O", 0.3728, 0.1947, 0.8612], ["Dy", 0.7905, 0.2199, 0.7561], ["O", 0.0375, 0.16, 0.4596], ["Dy", 0.8284, 0.9455, 0.3865], ["Dy", 0.3603, 0.4389, 0.8335], ["O", 0.8573, 0.6974, 0.874]]}, "run_times": ["r²SCAN and HSE06 on the channel's crystal in our DFT code (4 atoms): 11 s on 16 vCPUs (Intel Xeon).", "melt, quench and vibrations of the glass with PET-MAD, 6 runs (110 atoms): 1,950 to 2,442 s each on 4 vCPUs (AMD EPYC).", "r²SCAN relaxation of the glass in our DFT code, 6 runs (110 atoms): 220 to 548 s each on 16 vCPUs (Intel Xeon).", "levels of the glass in our DFT code, once with HSE06 and twice with dielectric-dependent PBE0, 6 runs (110 atoms): 208 to 405 s each on 16 vCPUs (AMD EPYC, Intel Xeon).", "melt and quench of the insulator on the channel with PET-MAD, 10 runs (292 atoms): 852 to 3,991 s each on 16 vCPUs (AMD EPYC, Intel Xeon).", "r²SCAN relaxation of the stack in our DFT code, 10 runs (382 atoms): 375 to 1,907 s each on 16 vCPUs (AMD EPYC, Intel Xeon)."]}